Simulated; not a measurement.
{"formula": "La10Sn4O3", "space_group": "I4/mmm", "property": "phonon-limited electrical resistivity", "method": {"name": "Harmonic phonons and their coupling to the electrons by linear response in r²SCAN, without spin–orbit coupling, and then the Boltzmann equation, whose result our own script scales to the converged plasma energy", "program": "dft", "known_error": "In our tests it gave 0.35 to 1.6 times the measured resistivities of 37 compounds, and typically 0.85 times."}, "notes": ["The mesh of phonons stands for a supercell 15 Å wide. The electrons' smearing of 0.4 eV, with which the phonons were calculated, can hide a weak charge-density wave. For the sums over the Fermi surface, the phonons and their coupling were interpolated onto a much denser mesh.", "The resistivity that is given without an axis is the inverse of the conductivity's mean over directions, the mean free path is a mean too, and the plasma energy a root mean square.", "In our tests on 20 superconductors, λ in r²SCAN was typically 1.5 times the value inferred from experiment."], "caution": "Some of these results are doubtful; see the notes after them.", "structure": {"cell": {"a": 5.006, "c": 37.282}, "sites": [["La", "4c", 0, 0.5, 0], ["La", "4e", 0, 0, 0.0682], ["La", "4e", 0, 0, 0.2125], ["La", "8g", 0, 0.5, 0.1358], ["Sn", "4e", 0, 0, 0.301], ["Sn", "4e", 0, 0, 0.4317], ["O", "2a", 0, 0, 0], ["O", "4e", 0, 0, 0.1389]], "relaxed_in": "r²SCAN", "starting_structure": "a calculated one from the Alexandria database"}, "values": {"resistivity_300K_microohm_cm": 85, "resistivity_by_axis_300K_microohm_cm": {"a": 64, "c": 240}, "resistivity_rise_300K_percent_per_K": 0.35, "resistivity_77K_microohm_cm": 17, "resistivity_of_8nm_wire_along_best_of_three_axes_300K_microohm_cm": 72, "current_weighted_mean_free_path_300K_nm": 2.3, "drude_lifetime_300K_fs": 5.7, "electronic_thermal_conductivity_by_wiedemann_franz_300K_W_per_m_K": 8.7, "plasma_energy_eV": 3.2, "plasma_energy_by_axis_eV": {"a": 3.7, "c": 1.9}, "root_mean_square_fermi_speed_1e6_m_per_s": 0.36, "states_of_both_spins_at_fermi_level_per_eV_per_atom": 0.84, "electron_phonon_coupling_lambda": 0.69, "transport_electron_phonon_coupling": 0.73, "phonon_energy_below_which_half_of_the_transport_coupling_lies_meV": 10, "phonon_energy_below_which_half_of_the_resistivity_at_77K_lies_meV": 9.2}, "ground_state": {"method": "r²SCAN", "program": "dft", "energy_above_hull_meV_per_atom": 23, "magnetic_order": "none"}, "notes_on_the_results": {"notes": ["In μΩ cm, the resistivity is 1207 times the transport coupling, λ_tr, over the square of the plasma energy in eV, times 0.97 for how fully 300 K excites the phonons, and times 1.01 for the rest: the current favours the states that scatter least, and the bands change within kT of the Fermi level. The rise with temperature and the value at 77 K are by Ziman's formula, which at 77 K lay 10 to 80% above the full Boltzmann equation in our tests.", "The mean free path is so short that a real crystal's resistivity would begin to saturate, below the value given. The wire is a square one along a, the best of three directions at right angles, whose walls scatter every electron diffusely. Wires in other directions may differ: in our two tests on cubic metals, they gave up to 7% more in NiAl, and about twice as much in ReO₃.", "The mean free path isn't scaled to the converged plasma energy, and its convergence with the mesh for the Fermi surface wasn't checked. With an eighth of the points on the mesh for the Fermi surface, the resistivity comes out within 1%, and the wire's differs by under 1%. The full mesh's density of states is within 3% of the converged one. The phonons' own mesh wasn't refined. The phonons were calculated directly at none of the wavevectors that would double the primitive cell, so an instability there could be missed."]}, "run_times": {"this_property": ["r²SCAN single point, 2 runs (17 atoms): 12 s (25 k-points) and 31 s (200 k-points) on 4 vCPUs (Intel Xeon 6975P-C).", "r²SCAN relaxation (17 atoms, 81 k-points, 5 steps): 83 s on 4 vCPUs (Intel Xeon Platinum 8259CL).", "r²SCAN DFPT electron–phonon coupling with its ground state, Boltzmann resistivity and Eliashberg equations (17 atoms, 72 k-points, 9-point q-mesh, 1,944-point fine k- and q-mesh): 86 min on 60 vCPUs (Intel Xeon).", "Together these used 86 vCPU-hours."]}}